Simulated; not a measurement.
{"material": "amorphous Ge₃₃As₁₇Te₅₀", "family": "infrared chalcogenide glasses", "design": {"base": "Te", "second": "As", "second_percent": 17, "third": "Ge", "third_percent": 33, "fourth": null, "fourth_percent": 0}, "nominal_atomic_percent": {"As": 17.0, "Ge": 33.0, "Te": 50.0}, "method": "One cell of this glass, which learned potentials quenched from the melt and DFT then relaxed. One cell's values scatter about the glass's. The melts were cooled under a load, which was chosen to bring six trial glasses near their measured densities. So fast a quench leaves more disorder than a real glass has, and the composition may really crystallise or unmix. VASP then calculated the cells in r²SCAN+rVV10 at one k-point, without spin. A cell counts as relaxed if no force is over 0.15 eV/Å. A learned potential proposes how the ions follow a strain or a field, and directions in which it slides are pinned. That can leave one cell's modulus a fifth too high. The moduli are Voigt's averages, an upper bound. Neighbours are counted within 0.4 Å of the sum of their covalent radii but not across four-membered rings, and their means are over the atoms. The mean bond length averages each kind of bond's median. The formation energy is from the elements' crystals and molecules, whose runs had their own cutoff and k-meshes, with no correction. The electrons' responses are plain r²SCAN's. The spectrum is of independent electrons on a finer mesh, with the empty bands raised by HSE06's shift. Tauc's line is fitted where α is 100,000 to 400,000 per cm. The index is at 1550 nm, from that spectrum alone. The index leaves out the defects' absorption, below the Tauc gap or under 0.25 eV in r²SCAN. A nearly gapless cell's index can be a fifth from the others'.", "check_against_measurements": {"summary": "Against measurements on chalcogenide films and glasses, this method's mean error, and its root-mean-square error in a change, were: density 3% low and 4% (32 cases, and 1 with no value); Young's modulus 14% low and 20% (32 cases); index 7% high and 11% (18 cases); dielectric constant κ 4% high and 24% (8 cases, and 2 with no value); Tauc gap 22% low and 29% (27 cases). Over amorphous materials of all sorts, they were 1% high and 2% for 50 bond lengths, and 1% high and 13% for 53 coordination numbers. Between like materials the Tauc gap did no better than predicting no change. There were too few cases to judge dielectric constant κ. No formation energy or thermal conductivity was compared.", "properties": {"density": {"bar": "met", "least_change_taken_as_resolved": "10%"}, "Young's modulus": {"bar": "missed, with an error in a change of 20%, against a bar of 13% and 44% for predicting no change", "least_change_taken_as_resolved": "22%"}, "refractive index": {"bar": "missed, with an error in a change of 11%, against a bar of 3.5% and 22% for predicting no change", "least_change_taken_as_resolved": "13%"}, "mean bond length": {"bar": "missed, with an error in a change of 2.7% among films, against a bar of 2% and 22% for predicting no change", "least_change_taken_as_resolved": "4%"}, "mean coordination number": {"bar": "missed, with an error in a change of 13% (15% among films), against a bar of 10% and 69% for predicting no change", "least_change_taken_as_resolved": "17%"}}, "failed": {"Tauc gap, between like materials": "an error in a change of 29%, against a bar of 9% and 24% for predicting no change"}}, "atoms_in_the_cell": {"As": 16, "Ge": 32, "Te": 48}, "density_g_per_cm3": 5.164, "youngs_modulus_gpa": 20.95, "mean_coordination": 2.833, "mean_bond_length_angstrom": 2.619, "formation_energy_ev_per_atom": 0.067, "static_dielectric_constant": 20.017, "refractive_index": 4.03, "tauc_gap_ev": 0.69, "bulk_modulus_gpa": 16.438, "shear_modulus_gpa": 8.135, "electronic_dielectric_constant": 13.045, "hse06_gap_between_levels_at_gamma_ev": 0.929, "failures": [], "structure_from_the_learned_potential": {"cubic_cell_side_angstrom": 14.472, "positions_angstrom": {"As": [[9.807, 2.524, 8.43], [3.523, 10.437, 13.473], [10.635, 4.142, 6.753], [0.021, 2.533, 9.875], [14.389, 13.136, 9.093], [0.818, 6.541, 12.28], [4.023, 6.951, 0.546], [10.712, 2.521, 4.901], [4.493, 10.022, 4.575], [6.984, 6.038, 13.846], [7.311, 4.943, 4.23], [12.911, 13.227, 5.333], [7.575, 11.605, 12.521], [10.748, 13.363, 6.572], [8.805, 11.278, 0.23], [5.675, 14.351, 10.273]], "Ge": [[3.76, 0.521, 5.307], [3.525, 6.341, 4.845], [5.958, 9.933, 13.291], [0.643, 8.232, 6.909], [1.067, 12.281, 11.137], [10.619, 4.03, 0.143], [14.287, 6.718, 3.94], [6.54, 7.792, 12.205], [8.572, 7.301, 0.724], [8.243, 10.431, 6.647], [13.38, 11.029, 8.281], [5.439, 12.644, 7.699], [5.803, 3.094, 14.379], [8.578, 2.862, 3.766], [11.816, 12.324, 3.311], [7.836, 1.561, 7.338], [6.283, 13.376, 13.625], [4.119, 9.608, 6.968], [3.819, 12.883, 13.611], [12.753, 3.721, 11.237], [2.792, 2.806, 1.292], [11.512, 9.077, 5.371], [4.43, 2.039, 9.705], [2.038, 3.247, 6.826], [11.486, 0.71, 8.134], [10.068, 6.648, 11.786], [5.931, 3.043, 7.977], [8.479, 5.369, 6.41], [1.763, 7.296, 1.363], [3.133, 5.86, 12.969], [13.709, 1.387, 4.102], [0.185, 12.826, 0.778]], "Te": [[5.064, 1.37, 1.851], [12.337, 14.146, 10.406], [11.169, 2.15, 12.596], [4.555, 4.806, 1.957], [7.53, 0.739, 4.878], [2.607, 14.279, 11.769], [13.683, 12.068, 12.942], [0.619, 5.074, 2.094], [12.378, 3.68, 3.286], [9.363, 7.82, 6.737], [7.878, 13.863, 8.791], [7.092, 9.486, 1.265], [8.465, 8.254, 10.528], [10.877, 14.187, 1.732], [4.621, 3.711, 5.818], [3.13, 7.268, 7.483], [8.713, 4.53, 12.553], [1.493, 4.622, 9.45], [2.823, 0.848, 7.918], [2.638, 13.596, 1.357], [6.126, 10.125, 8.573], [11.758, 5.828, 10.021], [2.568, 10.101, 11.02], [6.3, 11.856, 5.126], [13.989, 4.546, 13.351], [1.773, 8.531, 3.692], [3.342, 3.268, 12.961], [12.219, 7.952, 3.024], [2.343, 12.609, 5.016], [13.479, 0.678, 1.375], [9.31, 6.266, 3.011], [4.531, 6.758, 10.943], [8.646, 2.453, 1.186], [2.579, 11.622, 7.625], [14.129, 5.822, 6.333], [7.396, 13.145, 1.502], [1.824, 2.126, 4.13], [10.765, 11.311, 8.224], [0.338, 8.487, 14.062], [13.872, 10.763, 5.714], [13.536, 2.189, 7.382], [9.869, 10.729, 3.958], [5.804, 7.728, 4.455], [13.581, 10.85, 2.078], [14.054, 8.782, 9.309], [7.093, 5.268, 8.603], [10.842, 7.832, 14.007], [6.924, 1.039, 12.346]]}}, "structure_relaxed_by_dft": {"cubic_cell_side_angstrom": 14.585, "positions_angstrom": {"As": [[9.854, 2.57, 8.497], [3.613, 10.561, 13.486], [10.737, 4.135, 6.778], [0.043, 2.534, 10.032], [14.516, 13.325, 9.162], [0.832, 6.549, 12.48], [4.066, 7.019, 0.617], [10.881, 2.468, 4.97], [4.634, 9.988, 4.729], [6.945, 6.124, 13.861], [7.439, 4.827, 4.174], [12.962, 13.481, 5.386], [7.688, 11.738, 12.681], [10.784, 13.523, 6.674], [8.73, 11.389, 0.387], [5.784, 14.525, 10.333]], "Ge": [[3.827, 0.536, 5.338], [3.46, 6.374, 4.923], [6.043, 10.017, 13.269], [0.66, 8.408, 6.989], [1.041, 12.391, 11.197], [10.593, 4.034, 0.181], [14.273, 6.878, 4.057], [6.57, 7.854, 12.18], [8.507, 7.335, 0.708], [8.219, 10.312, 7.094], [13.484, 11.228, 8.306], [5.5, 12.717, 7.76], [5.909, 3.223, 0.016], [8.744, 2.771, 3.789], [11.973, 12.504, 3.3], [7.914, 1.566, 7.33], [6.341, 13.53, 13.711], [4.108, 9.635, 7.111], [3.889, 13.018, 13.622], [12.913, 3.766, 11.429], [2.818, 2.788, 1.216], [11.617, 9.297, 5.463], [4.491, 2.083, 9.717], [2.099, 3.288, 6.869], [11.582, 0.769, 8.225], [10.126, 6.664, 11.893], [5.975, 3.018, 7.932], [8.564, 5.345, 6.378], [1.806, 7.336, 1.524], [3.178, 5.954, 13.123], [13.823, 1.295, 3.865], [0.235, 12.839, 0.667]], "Te": [[5.098, 1.397, 1.853], [12.449, 14.303, 10.494], [11.171, 2.246, 12.659], [4.59, 4.832, 1.973], [7.706, 0.633, 4.879], [2.592, 14.382, 11.814], [13.798, 11.994, 12.992], [0.758, 5.126, 2.441], [12.5, 3.636, 3.291], [9.344, 7.868, 6.546], [7.93, 13.976, 8.807], [6.999, 9.53, 1.231], [8.527, 8.177, 10.491], [11.123, 14.313, 1.595], [4.668, 3.726, 5.759], [3.09, 7.278, 7.568], [8.699, 4.577, 12.677], [1.521, 4.607, 9.573], [2.834, 0.869, 7.954], [2.681, 13.657, 1.289], [6.057, 10.18, 8.823], [11.89, 5.868, 10.178], [2.551, 10.197, 11.068], [6.567, 11.702, 5.324], [14.173, 4.524, 13.575], [1.708, 8.65, 3.825], [3.478, 3.378, 13.092], [12.222, 8.113, 3.1], [2.525, 12.695, 4.997], [13.684, 0.642, 1.069], [9.366, 6.169, 2.883], [4.481, 6.863, 10.999], [8.714, 2.35, 1.221], [2.597, 11.72, 7.611], [14.066, 6.07, 6.493], [7.215, 13.26, 1.554], [1.813, 2.072, 4.184], [10.88, 11.463, 8.287], [0.39, 8.473, 14.275], [13.999, 11.028, 5.729], [13.645, 2.259, 7.543], [9.998, 10.955, 3.936], [5.823, 7.653, 4.588], [13.692, 10.95, 2.061], [14.25, 9.016, 9.418], [7.12, 5.266, 8.55], [10.762, 7.961, 14.112], [6.948, 1.111, 12.405]]}}, "run_times": ["melt and quench on a learned NEP in LAMMPS, and an anneal on PET-MAD-S 1.6, 6 runs (96 to 104 atoms): 1,111 to 1,250 s each on 4 vCPUs (AMD EPYC).", "r²SCAN+rVV10 relaxation in VASP, 6 runs (96 to 104 atoms): 507 to 2,726 s each on 16 vCPUs (AMD EPYC, Intel Xeon).", "r²SCAN response to a field in VASP, 4 runs (96 to 104 atoms): 1,159 to 2,293 s each on 16 vCPUs (Intel Xeon).", "r²SCAN+rVV10 force constants in VASP, 4 runs (96 to 104 atoms): 507 to 736 s each on 16 vCPUs (AMD EPYC, Intel Xeon).", "r²SCAN+rVV10 elastic constants in VASP, 6 runs (96 to 104 atoms): 776 to 1,518 s each on 16 vCPUs (AMD EPYC, Intel Xeon).", "HSE06 levels in VASP, 4 runs (96 to 104 atoms): 145 to 277 s each on 16 vCPUs (AMD EPYC, Intel Xeon).", "r²SCAN optical spectrum in VASP, 4 runs (96 to 104 atoms): 421 to 775 s each on 16 vCPUs (AMD EPYC)."]}